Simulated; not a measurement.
{"formula": "Cu3Se2", "space_group": "P-42_1m", "property": "orbital make-up of the electronic states", "method": {"name": "r²SCAN, with Löwdin's projections of the states", "program": "our DFT code", "known_error": "In our tests on 61 crystals, our DFT code and VASP agreed within 0.05 eV on a centre and 1 point on a share nine times in ten, but another choice of orbitals often changes a share by 10 to 60% of itself, and typically moves a centre by 0.1 eV, or by 0.3 for an early metal's d and 0.7 for a metal's p."}, "notes": ["Our DFT code projects the states on free atoms' orbitals, made orthogonal by Löwdin's method, and our own script averages over energy, so counts and shares are approximate.", "A shell's centre is the mean energy of the middle 80% of its filled states, over all its element's atoms, and its marks are the means around their 10% and 90% points. Its count includes its share of the bonds, so a formally empty shell has one too.", "Energies are from the Fermi level, and states are counted down to −12 eV, or −17 for Se 4p. A shell may have gaps between its marks, so its centre is a mean and needn't be a level. Weight in a distant band can pull a mark far out, and the centre too.", "Densities of states are of both spins, and are converged to about 5%, except beside narrow peaks and in dips. Those at the Fermi level are averaged over about 0.1 eV, so beside a steep edge they take in its tail.", "The rest of the states lies in shells that aren't named, such as most elements' outer s, or in no orbital, as between the atoms. Most metals' empty p shells aren't projected on, so their neighbours' counts and shares take in part of that weight.", "These states are calculated without spin–orbit coupling, which would split Se 4p."], "caution": "The crystal's structure or ground state is in some doubt; see the notes after the results.", "values": {"filled_shells": {"Cu 3d": {"electrons_per_atom": 9.7, "centre_eV": -2.61, "lower_mark_eV": -4.2, "upper_mark_eV": -1.5}, "Se 4p": {"electrons_per_atom": 4.8, "centre_eV": -4.0, "lower_mark_eV": -6.2, "upper_mark_eV": -0.7}}, "states_at_the_fermi_level_per_eV_per_atom": 0.77, "mean_states_per_eV_per_atom_in_ranges_from_the_fermi_level": {"−1.5 to 0 eV": 0.69, "−0.3 to 0 eV": 0.75, "0 to 0.3 eV": 0.56, "0 to 1.5 eV": 0.13}, "shares_at_the_fermi_level_percent": {"Se 4p": 52, "Cu 3d": 44, "the rest": 4}, "states_at_the_fermi_level_per_eV_per_atom_of_its_element": {"Cu 3d": 0.57, "Se 4p": 1.0}}, "structure": {"cell": {"a": 6.336, "c": 4.32}, "sites": [["Cu", "2a", 0, 0, 0], ["Cu", "4e", 0.145, 0.645, 0.2396], ["Se", "4e", 0.2697, 0.7697, 0.7356]], "relaxed_in": "r²SCAN", "starting_structure": "a measured one from the Crystallography Open Database"}, "ground_state": {"method": "r²SCAN", "program": "our DFT code", "energy_above_hull_meV_per_atom": 0, "magnetic_order": "ferromagnetic", "kind_of_order_is_decided_in_this_method": false}, "notes_on_the_results": {"notes": ["Within 1.5 eV of the Fermi level the density of states, per eV and atom and averaged over about 0.1 eV, is highest (1.10) at the lower end of that range. Unaveraged, it is under 0.002, as in a gap or a very light band, from about +0.72 to +1.27 eV.", "The remaining notes are on the crystal's structure and ground state.", "The magnetic order is undecided, since the lowest states are too close to rank with confidence. DFT often gives a metal weak moments that the real one lacks, so this one's may not be real."]}, "run_times": {"this_property": ["Our DFT code, r²SCAN single point with density of states (10 atoms, 288 k-points, 1,815-point k-mesh for the density of states, spin-polarised): 75 s on 16 vCPUs (AMD EPYC)."]}}